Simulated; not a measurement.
{"formula": "SmBO3", "space_group": "P-1", "property": "large polarons", "method": {"name": "r²SCAN, by Fröhlich's model and Feynman's solution of it, from the band masses, the Born charges and the vibrations at Γ", "program": "our DFT code", "known_error": "In our tests on six simple semiconductors and halides, the electrons' coupling lay within 20% of the value that follows from measurements in five (listed by Devreese, arXiv:cond-mat/0004497) and was half of it in CuCl (whose measured phonon we took from memory), and holes, edges of d or f bands and compounds of Pb, Bi or Po weren't tested; none of those tests used our PAW files with 4f in the core."}, "notes": ["With 4f held in the core, the band edges are those of the other electrons, and the real crystal may have a 4f level between them.", "Masses are in electron masses, at the polar phonons' energy from each band edge, and α is the Fröhlich coupling. The model leaves out short-range forces, which can trap a carrier whatever its α.", "Here k is in the reciprocal vectors of the cell that is given.", "The remaining notes are on the crystal's structure and ground state.", "A measured crystal that otherwise matches it is reported with a distortion to a lower symmetry, which the calculated one lacks.", "A real form can lie above another if it is made at high pressure or temperature. DFT can also misrank two forms, as r²SCAN puts rutile above anatase, and hcp Co above bcc.", "Sm is calculated as trivalent, with its 4f electrons held in the core, so their moment and levels are left out. Its PAW file is pslibrary's, regenerated with an added f projector that was set by agreement with VASP.", "Sm's empty 4f level may really lie below the conduction band, and narrow the gap.", "The gap in r²SCAN is usually too narrow, unless a real 4f level lies inside it."], "caution": "Some of these results are doubtful; see the notes after them.", "values": {"electron_frohlich_coupling": null, "electron_polaron_binding_meV": null, "electron_polaron_mass_m_e": null, "hole_frohlich_coupling": 5.59, "hole_polaron_binding_meV": null, "hole_polaron_mass_m_e": null, "mean_longitudinal_polar_phonon_meV": 59}, "structure": {"cell": {"a": 6.234, "b": 6.487, "c": 6.492, "alpha": 93.09, "beta": 107.9, "gamma": 107.44}, "sites": [["Sm", "2i", 0.0589, 0.3455, 0.271], ["Sm", "2i", 0.4377, 0.2178, 0.8133], ["B", "2i", 0.0228, 0.7861, 0.2405], ["B", "2i", 0.4906, 0.2712, 0.2763], ["O", "2i", 0.0305, 0.0262, 0.7706], ["O", "2i", 0.0892, 0.3636, 0.6464], ["O", "2i", 0.1499, 0.7169, 0.1281], ["O", "2i", 0.3752, 0.3845, 0.1279], ["O", "2i", 0.3781, 0.8343, 0.7971], ["O", "2i", 0.4541, 0.2662, 0.4708]], "relaxed_in": "r²SCAN", "starting_structure": "a calculated one from the Materials Project"}, "ground_state": {"method": "r²SCAN", "program": "our DFT code", "energy_above_hull_meV_per_atom": 10, "magnetic_order_without_4f_moments": "none"}, "notes_on_the_results": {"notes": ["ε∞ is 3.44 and ε₀ is 11.7, and 1/ε∞ − 1/ε₀, as a mean over directions, is 0.205. The longitudinal polar modes that screen most lie between 31 and 173 meV. One mean stands for them only roughly.", "Electrons, at a point near k = (−0.37, 0.07, 0.53): the conductivity mass is 2.6, and α uses ⟨√m⟩² = 3.0. Summed over the polar modes, α is 5.84, and with a mean phonon of 58 meV the length √(ħ/2mω) is 4.7 Å. The polaron is bound by 377 meV, and its mass is 25. With the band's anisotropy, the coupling is taken to add to the polaron's mass as α = 6.51 would in a round band. By direction and band, the masses run from about 1.6 to 10 or more, so one mass stands for them only roughly. The polaron's binding and mass are unsure, since so strongly coupled a carrier may well trap itself and hop, which a large polaron's model doesn't describe. None of these numbers for the electrons counts as a value, since in r²SCAN another valley at a point near k = (0.5, −0.5, 0), or a flat stretch of the band, lies within 0.05 eV of their edge, and the model leaves that out.", "Holes, at Γ: the conductivity mass is 2.4, and α uses ⟨√m⟩² = 2.7. Summed over the polar modes, α is 5.59, and with a mean phonon of 58 meV the length √(ħ/2mω) is 4.9 Å. The polaron is bound by 355 meV, and its mass is 21. With the band's anisotropy, the coupling is taken to add to the polaron's mass as α = 6.35 would in a round band. By direction and band, the masses run from about 1.4 to 9.0 or more, so one mass stands for them only roughly. The polaron's binding and mass count as no value, since so strongly coupled a carrier may well trap itself and hop, which a large polaron's model doesn't describe.", "The remaining notes are on the crystal's structure and ground state.", "The crystal lies 10 meV per atom above another structure of this formula, one built by analogy with a form of GdBO₃, in space group C2/c."]}, "run_times": {"this_property": ["Our DFT code, r²SCAN DFPT Γ-point phonons, permittivity and Born charges with their ground state (20 atoms, 48 k-points): 13 min on 16 vCPUs (Intel Xeon).", "Our DFT code, r²SCAN single point with band energies, 3 runs (20 atoms, 48 k-points): from 8 s (bands at 22 k-points) to 40 s (bands at 393 k-points) on 16 vCPUs (Intel Xeon), summing to 70 s.", "Our DFT code, r²SCAN single point with band energies, 2 runs (20 atoms, 48 k-points): 16 s (bands at 1 k-point) and 21 s (bands at 7 k-points) on 4 vCPUs (Intel Xeon).", "Together these used 3.7 vCPU-hours."]}}